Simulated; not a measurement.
{"title": "The residual resistivity of Ir (fcc) with Pt on sites of Ir, 25.0 for each 100 of all its sites", "composition, at.%": {"Ir": 75.0, "Pt": 25.0}, "the perfect crystal": "Ir (fcc), Fm-3m (225)", "series": ["The residual resistivity of Ir (fcc) with Pt on sites of Ir", "The residual resistivity of Ir (fcc) with defects, about 25 for each 100 of all the crystal's sites", "The residual resistivity of metals with Pt on sites of the host, about 25 for each 100 of all the crystal's sites"], "method": "The Kubo–Greenwood formula, summed by our own script on the levels and velocities of plane-wave PAW DFT in VASP 6.6.1, in r²SCAN, PBEsol and LDA, all on structures that PBEsol relaxed at 400 eV on 2×2×2 k-points. Each method has one self-consistent run on each cell, on 8 other inequivalent k-points, at 400 eV, with a Gaussian smearing of 0.1 eV and the PBE PAW datasets Ir and Pt. The runs have no spin, and no moments were tried. A periodic cell conducts perfectly by itself, so each one's conductivity, as a mean over directions, was summed with an added scattering rate η of 0.1 to 0.5 eV (a Lorentzian's half width), and fitted to 1/(ρ + aη) + cη. The result is the cells' mean ρ, and the extrapolation is our own. The atoms are at rest, so it leaves out phonons, as well as grain boundaries, surfaces, spin–orbit coupling and localisation beyond the cell.", "structures found by": "Three supercells of different shapes each had 208 Ir sites. In each, 52 random Ir atoms were replaced by Pt. Each cell was shaken and relaxed on the learned potential PET-MAD, and PBEsol then relaxed its atoms and its cell. The disorder is frozen in, and wasn't annealed. We didn't calculate whether the crystal would hold so much, or would hold it in this form, so a real film may instead have other defects, clusters or a second phase.", "our tests": "We compared about 680 of our results with about 3 defects for each 100 sites, in PBEsol, with the dilute limit by another method and program, which they needn't match exactly. In hosts with ample carriers, about 530 defects with no spin gave a median of 0.99 times that limit, with four fifths between 0.78 and 1.22 times, and all between 0.3 and 2.5. Another 70 weak scatterers, whose limit is under 5 µΩ·cm, gave 0.8 to 2.3 times, and 34 that were run with spin 0.2 to 1.9. In semimetals and other hosts with few carriers, 46 gave 0.1 to 3.3 times. That leaves out the cases that we call unresolved and ten whose guests lay in another place, and no larger amount was compared. The functionals share these errors, so their spread is no bound on them.", "lab check": "This method narrowly passed its lab check on crystals. r²SCAN (or PBEsol, for three with moments) was off by a factor of 1.32 on average, where our limit for passing is 1.35, against the measured residual resistivities of 21 crystals with 2 to 26% of vacancies or solutes. It gave 0.6 to 1.3 times the measured value, but 3.5 times for one nitride whose perfect crystal is unstable. It put in the right order all ten pairs that differ only in amount, and whose measured values differ by over 20%. None had interstitials or exchanged atoms, and none was of NiAl, TiN, Ru, Mo, Rh or Ir.", "doubts": ["Spin–orbit coupling, which these values lack, raised the resistivity of a lone defect of their sort by 19% in our other runs."], "results": {"r²SCAN": {"the residual resistivity, in µΩ·cm": 13.4, "the same from each cell alone, µΩ·cm": [12.9, 13.1, 14.2], "the same from η of 0.2 to 0.6 eV, µΩ·cm": 13.9, "the same for the perfect crystal, which should give zero, µΩ·cm": 0.1, "states at the Fermi level, per eV and atom": 1.0, "the perfect crystal's states there": 0.81}, "PBEsol": {"the residual resistivity, in µΩ·cm": 12.9, "the same from each cell alone, µΩ·cm": [12.3, 12.6, 14.0], "the same from η of 0.2 to 0.6 eV, µΩ·cm": 13.5, "the same for the perfect crystal, which should give zero, µΩ·cm": 0.1, "states at the Fermi level, per eV and atom": 1.1, "the perfect crystal's states there": 0.84}, "LDA": {"the residual resistivity, in µΩ·cm": 12.7, "the same from each cell alone, µΩ·cm": [12.1, 12.4, 13.7], "the same from η of 0.2 to 0.6 eV, µΩ·cm": 13.2, "the same for the perfect crystal, which should give zero, µΩ·cm": 0.1, "states at the Fermi level, per eV and atom": 1.1, "the perfect crystal's states there": 0.84}}, "the methods' range, as % of their mean": 5, "the resistivity over the number of defects for each 100 of all the sites, µΩ·cm": {"r²SCAN": 0.54, "PBEsol": 0.52, "LDA": 0.51}, "each element's rough share of the states at the Fermi level within the atoms' spheres, in r²SCAN, %": {"Ir": 77, "Pt": 23}, "the relaxed cells, in PBEsol": {"density, g/cm³": 22.4, "the perfect crystal's density, g/cm³": 22.6, "swelling over the perfect crystal with as many sites, % by volume (unsure by 0.5 points or more)": 1.7, "the largest principal strain of any cell against the perfect crystal, at equal volumes, % (unsure by up to 2 points)": 0.1, "rms move of the atoms from their sites, Å": 0.03, "shortest and typical distance from an atom of the first element to the nearest of the second, Å": {"Pt–Pt": [2.71, 2.73], "Pt–Ir": [2.67, 2.71], "Ir–Ir": [2.65, 2.68]}}, "the first cell": {"vectors, Å": [[3.858, -9.634, 9.634], [3.857, -7.715, -11.569], [13.496, 5.781, 0.003]], "atoms, Å": [["Ir", 17.35, -3.85, -9.63], ["Ir", 17.36, -5.76, -7.71], ["Ir", 15.43, -11.59, -3.86], ["Ir", 17.36, -9.68, -3.88], ["Ir", 15.42, -13.5, -1.93], ["Ir", 17.37, -11.59, -1.95], ["Ir", 19.32, -9.67, -1.93], ["Ir", 11.56, -5.74, -9.63], ["Ir", 13.51, -3.85, -9.65], ["Ir", 15.44, -1.95, -9.64], ["Ir", 9.61, -9.67, -7.74], ["Ir", 13.53, -5.76, -7.71], ["Ir", 15.43, -3.86, -7.72], ["Ir", 9.63, -11.6, -5.8], ["Ir", 13.55, -7.72, -5.8], ["Ir", 15.43, -5.77, -5.8], ["Ir", 17.36, -3.87, -5.78], ["Ir", 9.63, -13.5, -3.88], ["Ir", 11.6, -11.59, -3.87], ["Ir", 13.5, -9.63, -3.86], ["Ir", 15.42, -7.72, -3.88], ["Ir", 17.34, -5.76, -3.87], ["Ir", 9.62, -15.42, -1.95], ["Ir", 13.49, -11.57, -1.93], ["Ir", 15.42, -11.61, 0.01], ["Ir", 19.29, -7.73, -0.01], ["Ir", 5.76, -7.73, -9.64], ["Ir", 9.67, -3.84, -9.62], ["Ir", 5.79, -9.64, -7.72], ["Ir", 7.71, -7.74, -7.72], ["Ir", 9.64, -5.78, -7.74], ["Ir", 11.57, -3.85, -7.72], ["Ir", 13.5, -1.94, -7.7], ["Ir", 15.43, -0.01, -7.7], ["Ir", 5.81, -11.55, -5.81], ["Ir", 7.7, -9.65, -5.82], ["Ir", 9.63, -7.72, -5.81], ["Ir", 13.53, -3.83, -5.83], ["Ir", 15.43, -1.93, -5.79], ["Ir", 7.7, -11.58, -3.88], ["Ir", 11.56, -7.73, -3.87], ["Ir", 15.42, -3.86, -3.89], ["Ir", 7.71, -13.52, -1.93], ["Ir", 11.62, -9.63, -1.94], ["Ir", 13.52, -7.75, -1.94], ["Ir", 15.42, -5.8, -1.94], ["Ir", 7.72, -15.43, 0.0], ["Ir", 9.63, -13.52, 0.0], ["Ir", 11.61, -11.58, 0.01], ["Ir", 13.48, -9.64, 0.0], ["Ir", 15.42, -7.72, 0.02], ["Ir", 17.36, -5.82, 0.0], ["Ir", 13.52, -11.56, 1.9], ["Ir", 15.41, -9.64, 1.94], ["Ir", 17.36, -7.75, 1.92], ["Ir", 3.84, -7.72, -7.72], ["Ir", 5.76, -5.78, -7.72], ["Ir", 7.73, -3.87, -7.73], ["Ir", 5.75, -7.74, -5.83], ["Ir", 9.64, -3.84, -5.79], ["Ir", 11.57, -1.93, -5.8], ["Ir", 13.49, -0.01, -5.79], ["Ir", 5.78, -9.66, -3.91], ["Ir", 9.65, -5.79, -3.86], ["Ir", 13.52, -1.92, -3.89], ["Ir", 15.41, 0.0, -3.87], ["Ir", 5.79, -11.57, -1.93], ["Ir", 9.67, -7.72, -1.93], ["Ir", 13.54, -3.84, -1.94], ["Ir", 11.55, -7.75, 0.0], ["Ir", 7.71, -13.54, 1.93], ["Ir", 11.61, -9.61, 1.92], ["Ir", 13.5, -7.75, 1.94], ["Ir", 17.36, -3.84, 1.91], ["Ir", 13.52, -9.62, 3.85], ["Ir", 15.42, -7.75, 3.89], ["Ir", 3.84, -5.8, -5.84], ["Ir", 5.77, -3.85, -5.8], ["Ir", 3.84, -7.71, -3.92], ["Ir", 7.74, -3.82, -3.87], ["Ir", 9.63, -1.91, -3.87], ["Ir", 11.59, 0.0, -3.9], ["Ir", 13.51, 1.91, -3.84], ["Ir", 9.59, -3.83, -1.93], ["Ir", 13.48, 0.02, -1.93], ["Ir", 5.76, -9.65, 0.02], ["Ir", 9.64, -5.79, 0.02], ["Ir", 13.49, -1.92, 0.01], ["Ir", 7.7, -9.62, 1.96], ["Ir", 9.66, -7.73, 1.95], ["Ir", 15.45, -1.94, 1.93], ["Ir", 7.71, -11.54, 3.86], ["Ir", 9.65, -9.63, 3.87], ["Ir", 11.57, -7.73, 3.87], ["Ir", 13.49, -5.79, 3.9], ["Ir", 15.41, -3.86, 3.87], ["Ir", 13.48, -7.68, 5.76], ["Ir", 15.4, -5.79, 5.78], ["Ir", 15.42, 1.89, -5.78], ["Ir", 5.77, -1.91, -3.86], ["Ir", 7.71, 0.02, -3.85], ["Ir", 3.84, -5.8, -1.93], ["Ir", 7.73, -1.94, -1.97], ["Ir", 13.51, 3.85, -1.91], ["Ir", 3.89, -7.69, 0.04], ["Ir", 5.76, -5.77, 0.04], ["Ir", 7.74, -3.86, 0.04], ["Ir", 9.63, -1.94, 0.01], ["Ir", 11.58, 0.01, 0.02], ["Ir", 13.5, 1.97, 0.0], ["Ir", 5.77, -7.71, 1.92], ["Ir", 7.73, -5.76, 1.93], ["Ir", 9.63, -3.83, 1.94], ["Ir", 11.54, -1.92, 1.92], ["Ir", 5.81, -9.65, 3.85], ["Ir", 9.64, -5.78, 3.87], ["Ir", 11.54, -3.86, 3.88], ["Ir", 15.46, 0.03, 3.85], ["Ir", 5.8, -11.55, 5.79], ["Ir", 7.73, -9.65, 5.81], ["Ir", 9.65, -7.71, 5.8], ["Ir", 11.56, -5.78, 5.79], ["Ir", 13.5, -3.86, 5.8], ["Ir", 15.44, -1.95, 5.8], ["Ir", 11.55, -7.67, 7.69], ["Ir", 13.49, -5.77, 7.71], ["Ir", 15.41, -3.85, 7.73], ["Ir", 1.91, -3.85, -1.94], ["Ir", 3.82, -1.88, -1.94], ["Ir", 5.79, 0.01, -1.95], ["Ir", 9.63, 1.97, 0.01], ["Ir", 11.56, 3.87, 0.01], ["Ir", 3.86, -5.77, 1.95], ["Ir", 5.8, -3.86, 1.94], ["Ir", 7.71, -1.96, 1.94], ["Ir", 11.57, 1.97, 1.92], ["Ir", 5.78, -5.73, 3.84], ["Ir", 7.71, -3.87, 3.83], ["Ir", 9.68, -1.95, 3.86], ["Ir", 11.54, 0.02, 3.86], ["Ir", 7.74, -5.75, 5.79], ["Ir", 9.65, -3.87, 5.78], ["Ir", 11.53, -1.95, 5.81], ["Ir", 5.79, -9.64, 7.75], ["Ir", 7.72, -7.72, 7.71], ["Ir", 9.66, -5.78, 7.69], ["Ir", 1.93, -1.91, 0.0], ["Ir", 3.85, 0.01, -0.01], ["Ir", 5.8, 1.92, -0.02], ["Ir", 1.91, -3.81, 1.95], ["Ir", 3.84, -1.9, 1.96], ["Ir", 5.77, 0.0, 1.94], ["Ir", 3.86, -3.85, 3.84], ["Ir", 3.85, -5.75, 5.79], ["Ir", 3.86, -7.71, 7.74], ["Ir", 13.5, 5.77, 0.01], ["Pt", 17.34, -7.7, -5.79], ["Pt", 19.29, -7.72, -3.86], ["Pt", 11.57, -7.72, -7.73], ["Pt", 11.58, -9.65, -5.8], ["Pt", 11.6, -13.51, -1.95], ["Pt", 15.41, -9.67, -1.94], ["Pt", 17.35, -7.7, -1.94], ["Pt", 17.36, -9.66, 0.01], ["Pt", 7.71, -5.8, -9.63], ["Pt", 11.56, -5.79, -5.8], ["Pt", 9.65, -9.66, -3.87], ["Pt", 13.52, -5.79, -3.87], ["Pt", 9.67, -11.6, -1.94], ["Pt", 17.37, -3.87, -1.95], ["Pt", 7.73, -5.77, -5.81], ["Pt", 7.72, -7.72, -3.89], ["Pt", 11.57, -3.83, -3.86], ["Pt", 7.68, -9.65, -1.95], ["Pt", 11.55, -5.8, -1.94], ["Pt", 15.43, -1.91, -1.96], ["Pt", 7.7, -11.58, 0.0], ["Pt", 9.66, -9.64, 0.0], ["Pt", 13.49, -5.82, -0.03], ["Pt", 15.43, -3.85, 0.0], ["Pt", 9.65, -11.58, 1.93], ["Pt", 15.43, -5.82, 1.96], ["Pt", 17.35, -5.8, 3.88], ["Pt", 7.73, -1.92, -5.78], ["Pt", 5.75, -5.77, -3.89], ["Pt", 5.76, -7.69, -1.94], ["Pt", 7.75, -5.77, -1.92], ["Pt", 11.58, -1.91, -1.94], ["Pt", 7.71, -7.7, 0.03], ["Pt", 11.57, -3.84, -0.01], ["Pt", 15.42, 0.0, 0.0], ["Pt", 5.78, -11.58, 1.94], ["Pt", 11.55, -5.81, 1.95], ["Pt", 13.49, -3.85, 1.96], ["Pt", 17.35, -3.87, 5.81], ["Pt", 3.83, -3.84, -3.86], ["Pt", 5.79, -3.85, -1.92], ["Pt", 9.64, 0.01, -1.93], ["Pt", 11.57, 1.93, -1.92], ["Pt", 13.5, 0.01, 1.93], ["Pt", 7.71, -7.69, 3.85], ["Pt", 13.5, -1.93, 3.88], ["Pt", 3.84, -3.84, 0.01], ["Pt", 5.78, -1.91, 0.01], ["Pt", 7.71, 0.01, 0.0], ["Pt", 9.66, 0.01, 1.93], ["Pt", 3.85, -7.7, 3.85], ["Pt", 5.79, -7.69, 5.8]]}, "run_times": ["relaxations with the learned potential PET-MAD, and not DFT, 4 runs (208 atoms): 32 to 39 s each on 4 vCPUs (AMD EPYC).", "PBEsol relaxation, in VASP, 4 runs (208 atoms): 1,807 to 3,116 s each on 32 vCPUs (AMD EPYC).", "r²SCAN single point with optical matrix elements, in VASP, 6 runs (208 atoms): 3,081 to 8,020 s each on 32 vCPUs (AMD EPYC, Intel Xeon).", "PBEsol single point with optical matrix elements, in VASP, 6 runs (208 atoms): 2,370 to 6,338 s each on 32 vCPUs (AMD EPYC, Intel Xeon).", "LDA single point with optical matrix elements, in VASP, 6 runs (208 atoms): 1,721 to 5,547 s each on 32 vCPUs (AMD EPYC, Intel Xeon)."]}